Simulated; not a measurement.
{"formula": "HfNb3", "space_group": "Immm", "property": "orbital make-up of the electronic states", "method": {"name": "r²SCAN, with Löwdin's projections of the states", "program": "our DFT code", "known_error": "In our tests on 61 crystals, our DFT code and VASP agreed within 0.05 eV on a centre and 1 point on a share nine times in ten, but another choice of orbitals often changes a share by 10 to 60% of itself, and typically moves a centre by 0.1 eV, or by 0.3 for an early metal's d and 0.7 for a metal's p."}, "notes": ["Our DFT code projects the states on free atoms' orbitals, made orthogonal by Löwdin's method, and our own script averages over energy, so counts and shares are approximate.", "A shell's centre is the mean energy of the middle 80% of its filled states, over all its element's atoms, and its marks are the means around their 10% and 90% points. Its count includes its share of the bonds, so a formally empty shell has one too.", "Energies are from the Fermi level, and states are counted down to −17 eV. A shell may have gaps between its marks, so its centre is a mean and needn't be a level. Weight in a distant band can pull a mark far out, and the centre too.", "Densities of states are of both spins, and are converged to about 5%, except beside narrow peaks and in dips. Those at the Fermi level are averaged over about 0.1 eV, so beside a steep edge they take in its tail.", "The rest of the states lies in shells that aren't named, such as most elements' outer s, or in no orbital, as between the atoms. Most metals' empty p shells aren't projected on, so their neighbours' counts and shares take in part of that weight.", "These states are calculated without spin–orbit coupling, which would split Hf 5d."], "values": {"filled_shells": {"Hf 5d": {"electrons_per_atom": 2.9, "centre_eV": -1.59, "lower_mark_eV": -3.2, "upper_mark_eV": -0.3}, "Nb 4d": {"electrons_per_atom": 4.3, "centre_eV": -1.56, "lower_mark_eV": -3.2, "upper_mark_eV": -0.3}}, "states_at_the_fermi_level_per_eV_per_atom": 1.42, "mean_states_per_eV_per_atom_in_ranges_from_the_fermi_level": {"−1.5 to 0 eV": 1.58, "−0.3 to 0 eV": 1.52, "0 to 0.3 eV": 1.17, "0 to 1.5 eV": 0.75}, "shares_at_the_fermi_level_percent": {"Nb 4d": 67, "Hf 5d": 18, "the rest": 15}, "states_at_the_fermi_level_per_eV_per_atom_of_its_element": {"Hf 5d": 1.05, "Nb 4d": 1.26}}, "structure": {"cell": {"a": 3.356, "b": 4.861, "c": 9.3}, "sites": [["Hf", "2a", 0, 0, 0], ["Nb", "2c", 0.5, 0.5, 0], ["Nb", "4j", 0.5, 0, 0.2638]], "relaxed_in": "r²SCAN", "starting_structure": "a calculated one, made by putting other elements into a structure from the Materials Project or the Crystallography Open Database and relaxing it with the learned potential PET-OMat"}, "ground_state": {"method": "r²SCAN", "program": "our DFT code", "energy_above_hull_meV_per_atom": 45, "magnetic_order": "none"}, "notes_on_the_results": {"notes": ["Within 1.5 eV of the Fermi level the density of states, per eV and atom and averaged over about 0.1 eV, is highest (1.94) at −1.20 eV. It stays above half of that from −1.58 to +0.38 eV, which reaches beyond those 1.5 eV. Within 1.5 eV of the Fermi level it is lowest (0.37) at +1.40 eV."]}, "run_times": {"this_property": ["Our DFT code, r²SCAN single point with density of states (4 atoms, 11×11×11 k-mesh, 21×21×21 k-mesh for the density of states): 24 s on 16 vCPUs (AMD EPYC)."]}}